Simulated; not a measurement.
{"formula": "YVO4", "space_group": "I4_1/a", "property": "point defect", "of": {"defect": "Y on V's site"}, "method": {"name": "r²SCAN supercell at one k-point, searched from several starting structures in PBEsol, relaxed in VASP, given its energies by single points in our DFT code, corrected for its size, and set against HSE06's band edges", "program": "VASP 6.6.1 for the supercells' structures, with our DFT code for their energies, our DFT code for the band edges and the permittivity, and pydefect 0.10.1 for the correction", "known_error": "This sort of defect wasn't checked systematically, but donors' levels deeper than 0.1 eV were 0.4 eV from measured ones on average, and anion vacancies' 0.6 eV, and localised holes were up to 0.8 eV too deep; formation energies were 0.5 eV off for Schottky and Frenkel pairs, nearly all in halides, and a like calculation of neutral oxygen vacancies was 0.8 eV off. All those tests but the oxygen vacancies' had VASP's energies for the supercells, and not our DFT code's. The cells weren't relaxed again in our DFT code, which would usually change the energies only slightly. A capture's relaxation and emission peak are more sensitive to that."}, "notes": ["Charges from +4 to −2 were calculated, in a supercell of 60 atoms whose images lie 9.7 Å apart. There, at one mean-value k-point, away from Γ, VASP relaxed 23 defect structures with PBEsol, and then, with r²SCAN, the best at each charge that the defect held. A relaxation stops, often at its first step in the second functional, once it is predicted to gain under 4 meV more in the first or 8 meV in the second, and that gain is counted. One that runs out of steps may have up to 50 meV left. The size correction (after Kumagai and Oba) uses a static permittivity of 12.0 to 17.4 by axis.", "The remaining notes are on the crystal's structure and ground state.", "A real form can lie above another if it is made at high pressure or temperature. DFT can also misrank two forms, as r²SCAN puts rutile above anatase, and hcp Co above bcc.", "In our tests on thirteen oxides of pentavalent V, the gap in r²SCAN was from 13% narrower than the measured one to 30% wider, and more often wider."], "caution": "Some of these results are doubtful; see the notes after them.", "values": {"host_band_gap_eV": 4.4, "stable_charges": null, "transition_levels": [{"charges": "+2/-1", "above_valence_band_eV": null, "below_conduction_band_eV": null}, {"charges": "-1/-2", "above_valence_band_eV": 1.7, "below_conduction_band_eV": 2.7, "kind": "hole localised at the defect"}], "formation_energy_with_fermi_level_at_valence_band_top_eV": {"+2": 1.81, "+1": 3.19, "0": 4.49, "-1": 5.68, "-2": 7.38}, "formation_energy_with_fermi_level_in_mid_gap_eV": 2.98, "growth_for_these_energies": {"favours_the_defect": "most", "chemical_potentials_from_elements_at_0_K_eV": {"Y": -8.03, "V": -7.19}, "in_equilibrium_with": ["O₂ gas at 1000 K and 1 bar", "solid Y₂O₃ from the Materials Project"]}, "opposite_growth": {"chemical_potentials_from_elements_at_0_K_eV": {"Y": -7.85, "V": -3.98}, "in_equilibrium_with": ["solid V₉O₁₇", "solid V₆O₁₃ from the Materials Project"], "adds_to_formation_energy_eV": 3.03}, "unpaired_electrons": {"+2": 0, "-1": 1, "-2": 0}, "capture_of_a_carrier": {"charge_before": -1, "captures": "electron", "zero_phonon_line_eV": 2.7, "relaxation_energy_eV": 0.97, "mean_phonon_energy_meV": 58, "huang_rhys_factor": 16.7, "classical_barrier_to_nonradiative_capture_eV": 0.77, "emission_peak_if_radiative_eV": 1.73, "emission_width_at_300_K_eV": 0.62}}, "structure": {"origin_choice": 2, "cell": {"a": 5.028, "c": 11.203}, "sites": [["Y", "4a", 0, 0.25, 0.125], ["V", "4b", 0, 0.25, 0.625], ["O", "16f", 0.1446, 0.0034, 0.2946]], "relaxed_in": "r²SCAN", "starting_structure": "a calculated one from the Materials Project"}, "ground_state": {"method": "r²SCAN", "program": "our DFT code", "energy_above_hull_meV_per_atom": 24, "magnetic_order": "none"}, "notes_on_the_results": {"notes": ["Aligned by the mean electrostatic potential, HSE06's valence-band top lies 0.71 eV below r²SCAN's, and its conduction-band bottom 0.56 eV above r²SCAN's, whose gap is 3.14 eV with the supercell's settings. Unless it is said below, a deep level stays put while those edges move, so its depth changes by that edge's shift.", "The formation energies and levels are from single points in our DFT code with r²SCAN, at the same k-point, on the structures that VASP relaxed: the perfect cell's and the defect's at charges of +4, +3, +2, +1, 0, −1 and −2, and also as the trapped hole distorts it. The elements' energies are our DFT code's too, as the chemical potentials are. The structures, the spins, the orbitals that decide which states count and the relaxation that follows a capture are VASP's. So are r²SCAN's own gap and band edges above, and the energy by which the perfect crystal traps a carrier, which therefore compares only roughly with the energies here.", "The level (+2/−1) isn't settled, since if the localised hole comes out too deep, it comes out too near the valence band. The crossing (+2/−2) doesn't depend on that, and lies 1.39 eV above the valence-band top. At the level (−1/−2) the hole is localised on a single O (one with 1 V and 3 Y neighbours). Its energy is taken from the orbital that it empties, in the distorted cell with that orbital filled, since r²SCAN would spread it out, and moves with the valence-band top from r²SCAN to HSE06.", "At a charge of −2, it has 4 O at 2.09 Å, where V had 4 O at 1.72 Å. At a charge of +2, it has 6 O at 2.02 to 2.38 Å, where V had 4 O at 1.72 Å, and lies 0.4 Å off the site, and one O atom has moved 1.3 Å off its site. At a charge of +4, it has 4 O at 2.07 to 2.28 Å, where V had 4 O at 1.72 Å, and 6 O atoms have moved 0.6 to 0.7 Å off their sites. At a charge of −1 the defect has the localised hole. 57% of its orbital is on one O, with 18% on another O nearby. The first O's 3 bonds to Y, of 2.09 to 2.16 Å, lengthen by between 0.08 and 0.12 Å, and its bond to V, of 2.66 Å, shortens by 0.01 Å.", "At a charge of 0 it or the atoms near it can rearrange, but the best such structure that was found misses being stable by 0.10 eV where it comes nearest: it has 6 O at 2.05 to 2.44 Å, where V had 4 O at 1.72 Å, and lies 0.3 Å off the site, and one O atom has moved 1.5 Å off its site.", "At a charge of −1 the defect can capture an electron from the conduction-band bottom, which frees 2.70 eV. The atoms then move, by 2.3 amu^½ Å in mass-weighted distance, and give 0.97 eV to phonons, so the emission peaks at 1.73 eV. Of that relaxation, 0.29 eV is the correction for the cell's size, mostly for the ions' polarisation beyond it. The motion and its forces are only those within the cell. By the forces that set off that motion, the phonons' mean energy is 58 meV, and so the Huang–Rhys factor is 17. That makes the band 0.56 eV wide at half its height in the cold, and 0.62 eV at 300 K. The two states' parabolas cross 0.77 eV up, which is the classical barrier to capture without light. Any error in HSE06's gap passes into these energies. Stiff modes rule the phonons' mean energy, so the Huang–Rhys factor is a lower bound. The electron is taken from its band's edge, though by this method it first traps itself in this crystal, by 0.64 eV, which would lower the zero-phonon line by as much. In our tests in GaN, this method's emission peaks were 0.15 to 0.9 eV too low.", "At a charge of +4, but for the move of the valence-band top to HSE06's, holes are bound hardly more deeply than in the perfect crystal, if at all, and may lie on the host. So that charge isn't counted. By this method a hole also traps itself in the perfect crystal, by 0.31 eV, so no more than the rest of its depth binds it to the defect. Whether a charge more positive than +2 is stable isn't known, since that turns on an energy that this method can't give.", "These numbers aren't settled, and are only for information. With the Fermi level at the valence-band top, the formation energy came out at −0.39 eV at a charge of +4 and 1.10 eV at +3. Counted from the valence-band top, the runs put the level (+4/+2) at 1.09 eV and the level (+2/−1) at 1.29 eV.", "O₂ is taken as no richer than at 1000 K and 1 bar, and all else is at 0 K. With the Fermi level less than 0.71 eV below the conduction-band bottom its energy is below zero, so it would form until it had pushed the Fermi level back.", "This Y has no valence electron left to give once the defect's charge is −2, so at +2 and +4 the further holes are on the host's atoms, some of which may have formed a new bond. Only the nearest neighbours are listed, so longer bonds may be left out. Where Y has a partly filled d shell, its levels are less sure, since r²SCAN misplaces such a shell. In such a compound of V, HSE06's gap may be too wide as well as too narrow, and the levels' depths err with it. The edges' error also passes into the formation energies of charged states, and of those with a shallow or localised carrier.", "With two or more holes, this defect may have a lower structure than the search found, since two O atoms can then bond, and not every pair was tried. So the values that this is likeliest to change aren't given, and the others are for the structures that were found.", "The remaining notes are on the crystal's structure and ground state.", "The crystal lies 24 meV per atom above another structure of this formula, a measured one (COD 9009764) in space group I4_1/amd."]}, "run_times": {"this_property": ["Our DFT code, r²SCAN single point, 10 runs: from 4 s (12 atoms, 75 k-points) to 80 s (60 atoms, 1 k-point, spin-polarised, charged cell) on 4 vCPUs (Intel Xeon), summing to 5.5 min.", "Our DFT code, HSE06 single point with band energies (12 atoms, 32 k-points, bands at 2 k-points): 19 s on 16 vCPUs (Intel Xeon).", "Our DFT code, r²SCAN single point with band energies, 2 runs (12 atoms, 128 k-points): 6 s (bands at 4 k-points) and 19 s (bands at 15 k-points) on 4 vCPUs.", "Our DFT code, r²SCAN DFPT Γ-point phonons, permittivity and Born charges with their ground state (12 atoms, 75 k-points, further k-points of its own for the field's response): 27 s on 4 vCPUs (Intel Xeon 6975P-C).", "pydefect, finite-size charge corrections, 29 runs: 1 to 5 s each on 4 vCPUs (AMD EPYC), summing to 68 s.", "Its runs, timed or not, include those on the perfect crystal, and any on an element, but not those behind its hull of competing phases."]}}